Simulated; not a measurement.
{"formula": "K4PaO5", "space_group": "P-1", "property": "electric field gradients and quadrupole couplings", "method": {"name": "r²SCAN", "program": "dft", "known_error": "In our tests on 74 crystals, none a known magnet or with a U, 83 quadrupole couplings lay typically 10% from the measured ones, but small ones can be far off, and in four salts with nearly degenerate d orbitals Fe's Mössbauer splittings were mostly 1.6 to 3 times too large."}, "notes": ["The gradients are for atoms at rest. Vzz is the tensor's principal value of largest size. A coupling is the size of eQVzz/h, for the isotope's tabulated quadrupole moment Q (Stone, IAEA, INDC(NDS)-0833, 2021). A site's number counts its element's sites in the structure's order.", "Spin–orbit coupling is left out, which can move the gradients at and beside Pa. In our tests it moved some heavy elements' by next to nothing, and Bi's in Bi₂Se₃ by over half.", "The gradients are those of the magnetic state, whose order, uneven filling of the orbitals or slight distortion can give a site a gradient or an asymmetry that the structure's symmetry forbids. Where it makes a site's atoms differ, the largest is given. An NQR line leaves out the hyperfine field of that order, which would split it.", "The remaining notes are on the crystal's structure and ground state.", "Few compounds of Pa have been made, so a missing competing phase is likelier than usual.", "By the formula's charges, its anions' p bands have holes, which r²SCAN tends to spread too far. A real crystal would probably trap those, on single anions or between two, and so have a wider gap.", "r²SCAN can choose the wrong magnetic order, or give one to a crystal that really has none."], "caution": "The crystal's structure or ground state is in some doubt; see the notes after the results.", "values": {"sites": {"K1": {"Vzz_1e21_V_per_m2": -5.96, "asymmetry": 0.5, "Vzz_axis": "at 28° to its shortest bond (to O)", "isotope": "39K", "quadrupole_coupling_size_MHz": 8.7, "highest_NQR_line_MHz": 4.52}, "K2": {"Vzz_1e21_V_per_m2": -4.6, "asymmetry": 0.53, "Vzz_axis": "at 32° to its shortest bond (to O)", "isotope": "39K", "quadrupole_coupling_size_MHz": 6.7, "highest_NQR_line_MHz": 3.51}, "K3": {"Vzz_1e21_V_per_m2": -3.74, "asymmetry": 0.7, "Vzz_axis": "at 22° to its shortest bond (to O)", "isotope": "39K", "quadrupole_coupling_size_MHz": 5.45, "highest_NQR_line_MHz": 2.94}, "K4": {"Vzz_1e21_V_per_m2": -3.23, "asymmetry": 0.32, "Vzz_axis": "at 28° to its shortest bond (to O)", "isotope": "39K", "quadrupole_coupling_size_MHz": 4.71, "highest_NQR_line_MHz": 2.39}, "K5": {"Vzz_1e21_V_per_m2": 2.98, "asymmetry": 0.27, "Vzz_axis": "at 64° to its shortest bond (to O)", "isotope": "39K", "quadrupole_coupling_size_MHz": 4.35, "highest_NQR_line_MHz": 2.2}, "Pa": {"Vzz_1e21_V_per_m2": null}, "O1": {"Vzz_1e21_V_per_m2": 3.86, "asymmetry": 0.23, "isotope": "17O", "quadrupole_coupling_size_MHz": 2.39, "highest_NQR_line_MHz": 0.71}, "O2": {"Vzz_1e21_V_per_m2": 8.39, "asymmetry": 0.06, "isotope": "17O", "quadrupole_coupling_size_MHz": 5.19, "highest_NQR_line_MHz": 1.56}, "O3": {"Vzz_1e21_V_per_m2": 8.39, "asymmetry": 0.1, "isotope": "17O", "quadrupole_coupling_size_MHz": 5.19, "highest_NQR_line_MHz": 1.55}, "O4": {"Vzz_1e21_V_per_m2": 4.09, "asymmetry": 0.28, "isotope": "17O", "quadrupole_coupling_size_MHz": 2.53, "highest_NQR_line_MHz": 0.747}, "O5": {"Vzz_1e21_V_per_m2": -1.48, "asymmetry": 0.28, "isotope": "17O", "quadrupole_coupling_size_MHz": 0.919, "highest_NQR_line_MHz": 0.271}}}, "structure": {"cell": {"a": 6.543, "b": 6.469, "c": 9.821, "alpha": 108.97, "beta": 101.23, "gamma": 102.45}, "sites": [["K", "1a", 0, 0, 0], ["K", "1f", 0.5, 0, 0.5], ["K", "2i", -0.0019, 0.3882, 0.8006], ["K", "2i", 0.0193, 0.7994, 0.5954], ["K", "2i", 0.4997, 0.8001, 0.0955], ["Pa", "2i", 0.4944, 0.4036, 0.3019], ["O", "2i", 0.2853, 0.4057, 0.105], ["O", "2i", 0.2854, 0.0837, 0.2641], ["O", "2i", 0.2942, 0.2768, 0.6571], ["O", "2i", 0.296, 0.7467, 0.8102], ["O", "2i", 0.315, 0.5692, 0.4634]], "relaxed_in": "r²SCAN", "starting_structure": "a guess, made by putting other elements into another crystal's structure, and relaxing or resizing it with learned potentials"}, "ground_state": {"method": "r²SCAN", "program": "dft", "energy_above_hull_meV_per_atom": 52, "magnetic_order": "ferromagnetic", "kind_of_order_is_decided_in_this_method": false}, "notes_on_the_results": {"notes": ["In 10²¹ V/m², Vzz comes out as +102 (asymmetry 0.32) at Pa. That isn't given as a value, since the f shell may be partly filled, and this calculation can't be relied on for which of its orbitals are filled.", "The remaining notes are on the crystal's structure and ground state.", "The magnetic order is undecided, since the lowest states are too close to rank with confidence."]}, "run_times": {"this_property": ["r²SCAN single point with electric field gradients (20 atoms, 120 k-points, spin-polarised): 62 s on 16 vCPUs (Intel Xeon)."]}}